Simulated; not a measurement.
{"formula": "TlMgPuO6", "space_group": "P4_2nm", "property": "effective masses", "method": {"name": "r²SCAN without spin–orbit coupling or phonons, as the bare bands' conductivity masses, averaged over each edge's carriers at 300 K", "program": "The DFT code and BoltzTraP2 26.3.1"}, "notes": ["A carrier's mass is the harmonic mean over directions.", "The distance to the next band is the least at one k-point, among the states within 0.1 eV of the edge.", "The masses are averaged over magnetic domains.", "The moments are held in their order, which a real crystal may have lost at 300 K. Another order, even of nearly the same energy, can halve or double a heavy mass.", "In reality an actinide's 5f bands are much changed by spin–orbit coupling and by correlation, which are left out, so the figures for any edge that is made of them are only a rough guide.", "The remaining notes are on the crystal's structure and ground state.", "A partly filled 5f shell has several states in r²SCAN, and a calculation can end in one that is up to 0.1 eV per atom above the lowest, with another gap and another ranking of the magnetic orders.", "r²SCAN puts the filled 5f levels of plutonium too high and the empty ones too low, so the real gap may be much wider than r²SCAN's, as it was by 1.5 to 2 eV in our tests of three dioxides.", "With spin–orbit coupling a gap in r²SCAN is usually too narrow, so it needn't be nearer the real one than the gap without.", "r²SCAN can choose the wrong magnetic order, or give one to a crystal that really has none."], "caution": "Some of these results are doubtful; see the notes after them.", "values": {"electron_mass_mₑ": 1.7, "electron_masses_by_direction_mₑ": {"in the ab plane": 1.4, "along c": 3.2}, "electron_density_of_states_mass_mₑ": 1.8, "effective_density_of_conduction_states_at_300_K_per_cm3": 5.8e+19, "distance_to_the_next_conduction_band_of_its_spin_eV": 0.09, "hole_mass_mₑ": 3.7, "hole_masses_by_direction_mₑ": {"in the ab plane": 3.7, "along c": 3.9}, "hole_density_of_states_mass_mₑ": 4.1, "effective_density_of_valence_states_at_300_K_per_cm3": 2.1e+20, "distance_to_the_next_valence_band_of_its_spin_eV": 0.0}, "structure": {"cell": {"a": 4.902, "c": 9.741}, "sites": [["Tl", "2a", 0, 0, 0], ["Mg", "2a", 0, 0, 0.3316], ["Pu", "2a", 0, 0, 0.6661], ["O", "4c", 0.183, 0.183, 0.5053], ["O", "4c", 0.2004, 0.2004, 0.8148], ["O", "4c", 0.2114, 0.2114, 0.174]], "relaxed_in": "r²SCAN", "starting_structure": "a calculated one from the Alexandria database"}, "ground_state": {"method": "r²SCAN", "program": "dft", "energy_above_hull_meV_per_atom": 86, "magnetic_order": "antiferromagnetic"}, "notes_on_the_results": {"notes": ["The gap of these bands, 1.19 eV, is well under HSE06's, 2.32, so their edges may be other states than the real ones, or have other shapes.", "The magnetic cell is twice as large as the crystal's primitive cell. That folds the bands, so the next band can be the same one, brought from another wavevector.", "The remaining notes are on the crystal's structure and ground state.", "The ground state's moments on plutonium are the spins alone, without the orbital moments that spin–orbit coupling brings. The real moments on plutonium, and their order, may be quite different, or they may vanish.", "The ground state's band edges weren't searched for again with spin–orbit coupling, so its gap with that may be too wide."], "on_the_method": {"known_error": "We have no test on magnets or on bands as narrow as its holes', whose masses depend strongly on the functional, and whose real carriers often hop as small polarons."}}, "run_times": {"this_property": ["r²SCAN single point with band energies, 8 runs (36 atoms, 96 k-points, spin-polarised): from 2.3 min (bands at 22 k-points) to 18 min (bands at 259 k-points) on 16 vCPUs (Intel Xeon), summing to 54 min.", "BoltzTraP2, band interpolation and Boltzmann transport (36 atoms, 32 bands, 477 irreducible k-points): 27 s on 4 vCPUs (AMD EPYC).", "Together these used 14 vCPU-hours."]}}